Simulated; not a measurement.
{"series": "Crystals of In with 3 ligands bound by 1 N and 1 O", "what_changes": "the ligands, or the crystal's form", "about": "These values are gathered from the members' own records, and the series may have further members that aren't given here. A pair of members is compared in the methods that have both. The methods disagree on it if two put it in opposite orders, each by more than any stated margin, and it's otherwise too close to tell if one is within that margin. Signs are counted likewise. A percentage is null where the mean size is within the margin. Agreement between methods doesn't show that they're right.", "quantities": [{"quantity": "the static energy of sublimation, in kJ/mol", "methods_and_checks": ["Plane-wave PAW DFT in VASP 6.6.1, at 520 eV, without spin–orbit coupling. rev-vdW-DF2 relaxed the crystal, with its cell and in its starting symmetry unless a mode at Γ proved clearly unstable, and the free molecule. r²SCAN-D4, r²SCAN+rVV10 and, in all but the dearest crystals, PBE0-D4 are single points on those structures. The compound is taken to stay this crystal and to evaporate whole: melting, other crystal forms, the loss of a ligand and decomposition weren't calculated, so a value doesn't show that it can be sublimed. In a check against measurements, rev-vdW-DF2 met our marks for enthalpies and temperatures, but missed our mark for changes between like compounds. They're mostly halides, carbonyls, cyclopentadienyls and β-diketonates, with no amide or alkoxide. Some vibrations, single points and gases' shapes were redone after its first scores. On 69 measured crystals the enthalpy's mean error was 13% in rev-vdW-DF2, 13% in r²SCAN-D4, 19% in r²SCAN+rVV10 and 11% in PBE0-D4, with biases of +8%, +3%, +17% and +3%. Part of that is the measurements', as two of one compound differ by 13% on average, in the 39 that have several. In rev-vdW-DF2 the change between 92 like pairs was off by 14 kJ/mol (81% of its mean size), with the right sign in 40 of the 53 changes of 10 kJ/mol or more. On 29, the kelvins at which a measured pressure is reached were off by 8%, 12%, 8% and 12%, in that order of methods, and the pressures by a mean 1.0, 1.6, 1.0 and 1.7 powers of ten. For the 16 metal-organics, hypothetical packings included, log10 of the calculated pressure over the measured one averaged +1.2, +1.9, +0.1 and +2.4, and 9 M(acac)3's entropies of sublimation were 12 to 20% too high, which r²SCAN+rVV10's high enthalpies offset. Hypothetical packings were off by 24% in 25 enthalpies and 15% in 6 temperatures, in rev-vdW-DF2. The worst temperature, ZrBr4's, was off by -44%."], "members": [{"member": "In(C9H16NO2)3 (C9H16NO2 is CCOCCN=C(C)C=C(C)[O-]) in P2_1/c, hypothetical, packed as its analogue in COD 7056889", "rev-vdW-DF2": 171.7, "r²SCAN-D4": 153.9, "r²SCAN+rVV10": 180.2, "PBE0-D4": 144.0}, {"member": "In(C8H7F3NO2)3 (C8H7F3NO2 is Cc1nc(C=C([O-])C(F)(F)F)oc1C) in Pbca, hypothetical, packed as its analogue in COD 4341940", "rev-vdW-DF2": 171.1, "r²SCAN-D4": 160.6, "r²SCAN+rVV10": 190.2, "PBE0-D4": 146.5}], "agreement": {"margin": 2.0, "all methods": {"on_each_member's_sign": {"agree": 2, "disagree": 0}, "on_each_pair's_order": {"agree": 0, "disagree": 0, "too_close_to_tell": 1}}, "r²SCAN-D4 against rev-vdW-DF2": {"on_each_member's_sign": {"agree": 2, "disagree": 0}, "on_each_pair's_order": {"agree": 0, "disagree": 0, "too_close_to_tell": 1}, "mean_difference": -14.1, "mean_absolute_difference_as_percent_of_the_mean_size": 8.3, "mean_absolute_difference_in_changes_between_members_as_percent_of_their_mean_size": null}, "r²SCAN+rVV10 against rev-vdW-DF2": {"on_each_member's_sign": {"agree": 2, "disagree": 0}, "on_each_pair's_order": {"agree": 0, "disagree": 0, "too_close_to_tell": 1}, "mean_difference": 13.8, "mean_absolute_difference_as_percent_of_the_mean_size": 8.1, "mean_absolute_difference_in_changes_between_members_as_percent_of_their_mean_size": null}, "PBE0-D4 against rev-vdW-DF2": {"on_each_member's_sign": {"agree": 2, "disagree": 0}, "on_each_pair's_order": {"agree": 0, "disagree": 0, "too_close_to_tell": 1}, "mean_difference": -26.1, "mean_absolute_difference_as_percent_of_the_mean_size": 15.3, "mean_absolute_difference_in_changes_between_members_as_percent_of_their_mean_size": null}}}]}